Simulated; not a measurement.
{"formula": "SrGeAs2", "space_group": "C2/c", "property": "orbital make-up of the electronic states", "method": {"name": "r²SCAN+rVV10, with Löwdin's projections of the states", "program": "our DFT code", "known_error": "In our tests on 61 crystals, our DFT code and VASP agreed within 0.05 eV on a centre and 1 point on a share nine times in ten, but another choice of orbitals often changes a share by 10 to 60% of itself, and typically moves a centre by 0.1 eV, or by 0.3 for an early metal's d and 0.7 for a metal's p."}, "notes": ["Our DFT code projects the states on free atoms' orbitals, made orthogonal by Löwdin's method, and our own script averages over energy, so counts and shares are approximate.", "A shell's centre is the mean energy of the middle 80% of its filled states, over all its element's atoms, and its marks are the means around their 10% and 90% points. Its count includes its share of the bonds, so a formally empty shell has one too.", "Energies are from the valence-band top, and states are counted down to −17 eV. A shell may have gaps between its marks, so its centre is a mean and needn't be a level. Weight in a distant band can pull a mark far out, and the centre too.", "The shares of the highest filled and the lowest empty state are means over any states that are degenerate with them. Those within 0.3 eV can differ, since a flatter band nearby can outweigh that state.", "The rest of the states lies in shells that aren't named, such as most elements' outer s, or in no orbital, as between the atoms. Most metals' empty p shells aren't projected on, so their neighbours' counts and shares take in part of that weight.", "The empty d shell of Sr is projected on for the shares, and not for the counts.", "The d shell of Sr is wide enough to take in part of the neighbours' states, so its weight in the filled states can be too high."], "caution": "The crystal's structure or ground state is in some doubt; see the notes after the results.", "structure": {"cell": {"a": 10.929, "b": 10.863, "c": 14.434, "beta": 100.27}, "sites": [["Sr", "8f", 0.0176, 0.1708, 0.3935], ["Sr", "8f", 0.2079, 0.4514, 0.1232], ["Ge", "8f", 0.1027, 0.1881, 0.655], ["Ge", "8f", 0.1433, 0.4386, 0.8392], ["As", "4e", 0, 0.4102, 0.25], ["As", "4e", 0, 0.9449, 0.25], ["As", "8f", 0.0188, 0.3437, 0.9438], ["As", "8f", 0.1862, 0.0384, 0.5563], ["As", "8f", 0.2355, 0.1947, 0.2472]], "relaxed_in": "r²SCAN+rVV10", "starting_structure": "a calculated one from the Alexandria database"}, "values": {"filled_shells": {"Ge 4s": {"electrons_per_atom": 1.3, "centre_eV": -9.38, "lower_mark_eV": -12.7, "upper_mark_eV": -5.6}, "Ge 4p": {"electrons_per_atom": 2.5, "centre_eV": null, "lower_mark_eV": null, "upper_mark_eV": -1.9}, "As 4s": {"electrons_per_atom": 1.7, "centre_eV": -10.31, "lower_mark_eV": -12.4, "upper_mark_eV": -5.2}, "As 4p": {"electrons_per_atom": 4.0, "centre_eV": -2.24, "lower_mark_eV": -5.6, "upper_mark_eV": -0.6}}, "shares_within_0.3_eV_of_the_valence_band_top_percent": {"As 4p": 86, "Sr 4d": 8, "Ge 4p": 2, "As 4s": 1, "Ge 4s": 1, "the rest": 3}, "shares_within_0.3_eV_of_the_conduction_band_bottom_percent": {"As 4p": 37, "Ge 4s": 25, "Sr 4d": 20, "Ge 4p": 4, "As 4s": 4, "the rest": 10}, "shares_of_the_highest_filled_state_percent": {"As 4p": 88, "Sr 4d": 7, "Ge 4p": 2, "As 4s": 1, "the rest": 2}, "shares_of_the_lowest_empty_state_percent": {"As 4p": 40, "Ge 4s": 28, "Sr 4d": 14, "As 4s": 4, "Ge 4p": 2, "the rest": 12}}, "ground_state": {"method": "r²SCAN+rVV10", "program": "our DFT code", "energy_above_hull_meV_per_atom": 52, "magnetic_order": "none"}, "notes_on_the_results": {"notes": ["Part of Ge 4p lies far down, among the s bands, which pull its lower mark down to −10.9 eV, and can pull its centre too, which comes out at −4.76 eV, so neither is given as a value.", "The remaining notes are on the crystal's structure and ground state.", "At its size, the gap in r²SCAN+rVV10 is typically 20 to 40% too narrow, by our tests, and can be under half the real one."]}, "run_times": {"this_property": ["Our DFT code, r²SCAN+rVV10 single point with density of states, 2 runs (32 atoms, 48 k-points, 256-point k-mesh for the density of states): 4.1 to 4.2 min each on 16 vCPUs (Intel Xeon).", "Of these, the runs added for the analysis of the shells (methods run: r²SCAN+rVV10) used 65 vCPU-minutes.", "Of these, the runs added for the analysis of the band edges (methods run: r²SCAN+rVV10) used 66 vCPU-minutes.", "A calculation may also rest on runs that weren't added for it."]}}